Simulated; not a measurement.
{"material": "amorphous Sb₂₄Ga₁₀S₄₈.₈Se₁₇.₂", "family": "chalcogenide glasses", "design": {"Ge": 0, "As": 0, "Sb": 24, "Si": 0, "Ga": 10, "chalcogens": {"S": 74, "Se": 26}}, "nominal_atomic_percent": {"Sb": 24, "Ga": 10, "S": 48.84, "Se": 17.16}, "method": "One small cell of this glass, which a learned potential quenched from the melt. r²SCAN-D3 in the DFT code relaxed the atoms without spin, in a cell whose volume the potential had set, and HSE06 was run on the result. A gap lies between a cell's highest filled and lowest empty levels at Γ. The gap without tail states leaves about four orbitals per hundred atoms out of each band. The formation energy is from the elements' crystals, with no correction. The quench is many orders of magnitude faster than any real melt's, and the glass has no hydrogen or pores, so a deposited film may be denser or lighter. This composition may crystallise or unmix when it is really melted. In tests r²SCAN-D3 lowered the potential's resting cells by 20 to 75 meV/atom, so the potential's structures are approximate. No glass with Sb and without Ge was compared with measurements. In such selenides this potential has given Sb four Se at 2.72 Å, where measured Ge–Ga–Sb–Se glasses have three at 2.58 Å, so this network may be its artefact.", "check_against_measurements": "None of these values has been checked against measurements.", "atoms_in_the_cell": {"Ga": 8, "S": 38, "Sb": 18, "Se": 14}, "shows_crystalline_order": false, "formation_energy_ev_per_atom": -0.26, "relaxation": {"converged": true, "steps": 27, "energy_change_ev": -4.173, "largest_force_left_ev_per_angstrom": 0.047}, "structure_from_the_learned_potential": {"cubic_cell_side_angstrom": 12.705, "positions_angstrom": {"Ga": [[4.668, 0.499, 10.814], [5.203, 10.575, 0.683], [9.092, 2.275, 3.667], [1.051, 7.977, 6.892], [8.344, 0.178, 6.392], [9.268, 5.064, 12.161], [7.937, 2.32, 9.993], [10.19, 9.58, 5.997]], "S": [[6.093, 5.795, 9.512], [8.427, 8.826, 4.759], [12.098, 8.476, 5.328], [8.08, 3.94, 2.53], [4.49, 9.323, 11.654], [4.454, 1.942, 5.681], [2.217, 2.41, 8.883], [6.546, 11.757, 3.915], [3.562, 4.885, 7.131], [1.738, 6.849, 11.92], [7.634, 6.273, 0.493], [3.431, 11.181, 2.058], [8.561, 2.894, 12.081], [12.114, 3.655, 10.846], [11.619, 1.613, 7.96], [6.39, 7.623, 8.804], [9.674, 5.418, 5.759], [11.279, 5.144, 0.785], [7.755, 11.981, 11.72], [8.769, 3.522, 8.311], [6.075, 12.67, 12.688], [10.818, 6.222, 2.45], [9.731, 6.274, 10.261], [2.337, 7.039, 5.173], [7.861, 2.158, 5.531], [0.669, 6.567, 8.626], [4.917, 11.825, 9.055], [2.619, 3.629, 12.465], [9.588, 9.084, 8.116], [6.901, 9.311, 1.618], [3.063, 8.704, 4.283], [2.587, 0.042, 11.6], [8.552, 0.234, 8.739], [0.857, 10.123, 11.363], [10.821, 0.247, 11.351], [2.188, 9.708, 7.803], [9.017, 0.725, 1.928], [5.118, 2.41, 1.983]], "Sb": [[4.969, 4.158, 0.231], [1.762, 5.325, 1.341], [1.004, 10.07, 3.852], [8.681, 10.737, 3.175], [10.963, 4.607, 8.884], [8.283, 6.026, 3.819], [2.507, 0.685, 1.251], [7.849, 8.466, 12.142], [0.158, 1.412, 10.093], [2.299, 9.009, 0.258], [11.787, 5.163, 4.565], [5.953, 4.282, 7.412], [4.406, 3.815, 3.908], [7.145, 11.025, 9.456], [11.859, 8.365, 10.994], [0.945, 2.401, 6.808], [10.998, 1.533, 0.676], [3.048, 6.066, 9.218]], "Se": [[4.231, 6.133, 1.864], [3.364, 0.326, 4.728], [1.866, 3.486, 3.522], [6.482, 11.412, 6.095], [0.271, 8.504, 2.008], [10.329, 11.913, 5.364], [6.169, 6.071, 5.447], [11.259, 10.098, 9.103], [11.439, 2.646, 4.018], [1.517, 12.636, 6.166], [5.524, 2.627, 10.131], [10.212, 9.203, 0.169], [4.002, 8.437, 8.323], [0.088, 12.542, 1.803]]}}, "structure_relaxed_by_dft": {"cubic_cell_side_angstrom": 12.705, "positions_angstrom": {"Ga": [[4.763, 0.272, 10.871], [5.233, 10.406, 0.952], [9.279, 2.151, 3.645], [1.264, 7.906, 6.819], [8.36, 0.219, 6.57], [9.163, 5.011, 12.358], [7.912, 2.323, 10.127], [10.233, 9.51, 6.171]], "S": [[6.269, 6.26, 8.523], [8.532, 8.755, 4.931], [12.296, 8.601, 5.366], [8.37, 3.836, 2.489], [4.544, 8.874, 12.141], [4.934, 1.743, 5.041], [2.396, 3.107, 8.401], [6.82, 11.896, 3.96], [3.208, 4.603, 7.179], [1.848, 6.779, 11.898], [7.432, 6.147, 0.619], [3.205, 10.949, 1.814], [8.637, 2.809, 12.18], [11.831, 4.041, 10.77], [11.58, 1.839, 7.832], [5.408, 7.839, 7.614], [9.482, 5.55, 5.718], [11.174, 5.379, 0.877], [7.901, 11.778, 11.967], [8.367, 3.798, 8.53], [6.102, 12.371, 0.055], [10.813, 6.441, 2.589], [9.464, 6.415, 10.551], [2.592, 7.057, 5.198], [8.315, 2.212, 5.632], [0.535, 6.593, 8.489], [5.256, 11.545, 9.234], [2.349, 3.418, 12.425], [9.85, 8.585, 8.151], [6.887, 9.247, 1.926], [3.159, 8.895, 4.484], [2.628, 0.031, 11.412], [8.642, 0.397, 8.902], [0.709, 10.201, 11.4], [11.186, 0.412, 11.241], [2.314, 9.673, 7.824], [9.492, 0.551, 2.021], [5.485, 2.691, 1.501]], "Sb": [[4.77, 4.331, 12.542], [1.604, 5.105, 1.434], [1.043, 10.015, 3.827], [8.882, 10.637, 3.412], [10.509, 4.935, 8.868], [8.293, 5.972, 3.548], [2.616, 0.799, 1.041], [7.769, 8.439, 12.444], [0.032, 1.867, 10.026], [2.219, 9.106, 0.138], [11.654, 5.219, 4.73], [5.699, 4.068, 7.293], [4.458, 3.709, 3.483], [7.565, 10.962, 9.576], [11.692, 8.279, 11.251], [0.756, 2.595, 6.45], [11.185, 1.722, 0.657], [2.604, 5.997, 9.581]], "Se": [[4.037, 5.974, 1.967], [3.355, 0.326, 4.531], [1.952, 3.29, 3.442], [6.429, 11.585, 6.117], [0.598, 8.254, 1.947], [10.351, 11.824, 5.593], [5.79, 5.392, 5.033], [10.765, 10.068, 9.532], [11.642, 2.769, 3.93], [1.683, 0.174, 6.177], [5.47, 2.484, 10.332], [10.159, 9.088, 0.506], [3.694, 8.55, 9.042], [0.275, 0.066, 1.74]]}}, "run_times": ["a learned potential's quench at 0.5 K/ps in LAMMPS, 4 melts to a run, 4 runs (399 to 401 atoms): 5,146 to 6,524 s each on 4 vCPUs (AMD EPYC, Intel Xeon).", "a learned potential's quench of 6 small cells in LAMMPS (82 atoms): 293 s on 4 vCPUs (AMD EPYC).", "r²SCAN-D3 relaxation, 6 runs (77 to 82 atoms): 134 to 536 s each on 16 vCPUs (AMD EPYC, Intel Xeon).", "r²SCAN-D3 single point, 6 runs (77 to 82 atoms): 8 to 15 s each on 16 vCPUs (AMD EPYC, Intel Xeon).", "HSE06 single point, 6 runs (77 to 82 atoms): 21 to 29 s each on 16 vCPUs (AMD EPYC)."]}